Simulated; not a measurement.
{"formula": "Ca4PrO(BO3)3", "space_group": "Cm", "property": "relaxed structure and ground state", "method": {"name": "PBEsol", "program": "our DFT code", "in_general": "The crystal is relaxed with density functional theory in our DFT code, a plane-wave PAW code, using PBEsol, a GGA functional, with spin. DFT starts from a learned potential's guess (PET-MAD or PET-OMat) where that lies near the starting structure, and from the starting structure too where the guess goes far. A few collinear magnetic orders are tried wherever a moment survives, and the relaxation keeps the starting symmetry unless such an order lowers it. All this is at 0 K, for perfectly ordered crystals, without zero-point energy, spin–orbit coupling, a Hubbard U or long-range dispersion forces.", "caveats": ["Holding 4f in the core can leave false steps in formation energy against La and Lu, which keep it in the valence. We haven't measured them in PBEsol. A frozen 4f shell overstates the lanthanides' contraction. In our r²SCAN tests against measured cells, insulators' volumes were typically 2% too large with Pr or Nd and 1 to 2% too small with Dy to Tm, against 0.5% too large with Y, La or Lu.", "Pr's filled 4f level can really lie above the anions' bands, and narrow the gap greatly. Pr₂O₃'s measured optical gap is 3.9 eV (quoted by Boust et al., arXiv:2110.00400), while in our test HSE06 gave 5.3 with that shell frozen.", "Our PAW files hold the 4f electrons of Pr in the core, as those of a trivalent ion, so its 4f moments and levels are left out unless a method treats that shell by name."]}, "notes": ["Pr is calculated as trivalent, with its 4f electrons held in the core, so their moment and levels are left out. Its PAW file is pslibrary's, regenerated by Quantum ESPRESSO 7.5's atomic code with an added f projector that was set by agreement with VASP."], "values": {"volume_Å3_per_atom": 12.66, "density_g_per_cm3": 3.6, "formation_energy_eV_per_atom": -3.017, "band_gap_eV": 4.35, "least_direct_gap_eV": 4.35, "magnetic_order_without_4f_moments": "none"}, "structure": {"cell": {"a": 8.11, "b": 15.932, "c": 3.599, "beta": 101.34}, "sites": [["Ca", "4b", 0, 0.1138, 0], ["Ca", "4b", 0.1275, 0.3186, 0.3372], ["Pr", "2a", 0.3543, 0, 0.6662], ["B", "2a", 0.7395, 0, 0.3754], ["B", "4b", 0.3118, 0.1953, 0.7576], ["O", "2a", 0.1739, 0, 0.0845], ["O", "2a", 0.5656, 0, 0.2764], ["O", "4b", 0.1574, 0.831, 0.5568], ["O", "4b", 0.3251, 0.4246, 0.4247], ["O", "4b", 0.3229, 0.2706, 0.9484], ["O", "4b", 0.4542, 0.1463, 0.762]], "relaxed_in": "PBEsol", "starting_structure": "a measured one from the Crystallography Open Database", "before_relaxation": {"space_group": "Cm", "cell": {"a": 8.177, "b": 16.157, "c": 3.629, "beta": 101.4}, "sites": [["Ca", "4b", 0, 0.1137, 0], ["Ca", "4b", 0.1243, 0.3187, 0.3302], ["Pr", "2a", 0.3552, 0, 0.6677], ["B", "2a", 0.7386, 0, 0.3763], ["B", "4b", 0.3105, 0.1943, 0.755], ["O", "2a", 0.1802, 0, 0.0821], ["O", "2a", 0.5646, 0, 0.2779], ["O", "4b", 0.1572, 0.8301, 0.5591], ["O", "4b", 0.3236, 0.4261, 0.4243], ["O", "4b", 0.3249, 0.2696, 0.948], ["O", "4b", 0.4513, 0.1459, 0.7547]]}}, "measured": ["Measured at an unlisted temperature: a = 8.177 Å, b = 16.157 Å, c = 3.629 Å and β = 101.40° (Yu et al., CrystEngComm, 2013; COD 7209847). The relaxed volume is 3.0% smaller. In the measured cell, the relaxed fractional coordinates put every atom within 0.06 Å of its measured place."], "notes_on_the_results": {"notes": ["Relaxed Ca₄PrO(BO₃)₃: space group Cm, 18 atoms in the primitive cell, 12.66 Å³ per atom, 3.60 g/cm³", "Neighbours: Ca1 has 6 O at 2.28 to 2.40 Å [CaO₆ octahedron, angles 79 to 100°]. Ca2 has 8 O (6 at 2.31 to 2.56 and 2 at 2.93 to 2.95 Å). Pr has 6 O at 2.30 to 2.51 Å [PrO₆ octahedron, angles 74 to 105°; 2 more O at 3.12 Å]. B1 and B2 have 3 O at 1.38 to 1.39 Å. O1 has 2 Ca at 2.28 Å and 2 Pr at 2.30 and 2.31 Å. O2 has 1 B at 1.38 Å, 2 Pr at 2.42 and 2.51 Å and 2 Ca at 2.93 Å. O3 and O4 have 1 B at 1.38 Å and 3 Ca at 2.31 to 2.51 Å. O5 has 1 B at 1.38 Å and 4 Ca (3 at 2.32 to 2.56 and 1 at 2.95 Å). O6 has 1 B at 1.39 Å, 2 Ca at 2.33 and 2.34 Å and 1 Pr at 2.47 Å. The shortest Ca–B distance is 2.74 Å, Ca–Ca 3.56 Å, Pr–Pr 3.60 Å and Ca–Pr 3.79 Å.", "Formation energy: −3.017 eV per atom, from fcc Ca (space group Fm-3m), double hcp Pr (space group P6_3/mmc), α-rhombohedral B (space group R-3m) and O₂ molecules.", "Holding 4f in the core can leave false steps in formation energy against La and Lu, which keep it in the valence. We haven't measured them in PBEsol. A frozen 4f shell overstates the lanthanides' contraction. In our r²SCAN tests against measured cells, insulators' volumes were typically 2% too large with Pr or Nd and 1 to 2% too small with Dy to Tm, against 0.5% too large with Y, La or Lu. Pr's filled 4f level can really lie above the anions' bands, and narrow the gap greatly. Pr₂O₃'s measured optical gap is 3.9 eV (quoted by Boust et al., arXiv:2110.00400), while in our test HSE06 gave 5.3 with that shell frozen.", "Magnetism: no moments survive from a start with parallel spins. Pr's 4f moment is left out, since its 4f electrons are held in the core.", "Band gap (PBEsol): 4.35 eV, direct, at Γ."]}, "run_times": {"this_calculation": ["The learned potential PET-OMat, first guess at the structure, which DFT may not use (18 atoms): 13 s on 4 vCPUs (AMD EPYC).", "Our DFT code, PBEsol single point, 2 runs (18 atoms): 22 s (48 k-points, spin-polarised) and 23 s (192 k-points) on 4 vCPUs (AMD EPYC).", "Our DFT code, PBEsol relaxation (18 atoms, 48 k-points, 9 steps): 56 s on 4 vCPUs (AMD EPYC).", "Our DFT code, PBEsol single point with band energies (18 atoms, 48 k-points, bands at 94 k-points): 19 s on 16 vCPUs (Intel Xeon).", "Our DFT code, PBEsol single point with band energies (18 atoms, 48 k-points, bands at 20 k-points): 13 s on 4 vCPUs (AMD EPYC).", "Together these used 14 vCPU-minutes."]}}